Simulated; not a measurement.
{"formula": "NbGe", "space_group": "P2_12_12_1", "property": "optical response and colour of a metal", "method": {"name": "r²SCAN", "program": "dft", "known_error": "In our tests on 21 metals, its reflectance near 633 nm missed the measured one by 4 percentage points in the median, but by 19 to 28 in copper, TiN and AuAl₂, and in an earlier test by 38 in VN."}, "notes": ["The spectrum is that of independent particles, without local fields or spin–orbit coupling. The free electrons' damping isn't calculated, but taken as 0.1 eV. The transitions between bands are smeared by 0.1 eV, and their lifetimes, which would smooth peaks and dips, are left out.", "A reflectance is a flat surface's at normal incidence, and the colour is that of its mirror reflection in daylight. They and ε are means over polarisations. The film is free-standing and has that mean ε, and the sunlight is AM1.5G. The sphere is far smaller than the wavelength, and a value for a range is a mean over photon energy.", "The lowest plasmon is taken as the first energy at which ε₁ rises through zero with an ε₂ under 2, or under 5 if that zero is sharp. The strongest peak of energy loss can lie far higher. Over 8 eV ε₁ often grazes zero, so the plasmon can be many eV wide, and another zero could have counted. Its energy hasn't been tested against measurement."], "structure": {"cell": {"a": 5.097, "b": 5.65, "c": 9.393}, "sites": [["Nb", "4a", 0.1052, 0.1039, 0.221], ["Nb", "4a", 0.1307, 0.3835, 0.5472], ["Ge", "4a", 0.1034, 0.5374, 0.8059], ["Ge", "4a", 0.1532, 0.8895, 0.4684]], "relaxed_in": "r²SCAN", "starting_structure": "a calculated one from the Alexandria database"}, "values": {"unscreened_plasma_energy_of_free_electrons_eV": 2.01, "polarisation_of_plasmon_and_onset": "none, as they are those of the mean ε", "lowest_plasmon_eV": 19.57, "interband_onset_eV": null, "reflectance_percent": {"450 nm": 48, "550 nm": 49, "633 nm": 54, "650 nm": 54}, "permittivity_at_633_nm": {"ε1": 3.5, "ε2": 23}, "interband_ε2": {"0.5 eV": 58, "0.75 eV": 45, "1 eV": 37, "1.25 eV": 34, "1.5 eV": 32, "2 eV": 22, "3 eV": 16, "5 eV": 14}, "colour_CIELAB": {"L*": 76, "a*": 2, "b*": 3, "C*": 3}, "sunlight_absorbed_by_an_opaque_piece_percent": 45, "daylight_through_a_10_nm_film_percent": 23, "width_of_hyperbolic_range_eV": 0.0, "absorption_of_a_small_sphere_in_water_um2_per_um3": {"400 to 700 nm": 12, "700 to 1350 nm": 4.0}, "mean_interband_ε2_from_800_to_2500_nm": 40}, "ground_state": {"method": "r²SCAN", "program": "dft", "energy_above_hull_meV_per_atom": 73, "magnetic_order": "none"}, "notes_on_the_results": {"notes": ["The free electrons' plasma energy is 2.01 eV (2.1 along a, 2.0 along b and 2.0 along c). The mean ε₁ first rises through zero at 0.14 eV, but with an ε₂ of 193 that is too damped to count as a plasmon. The lowest zero that is sharp, or has little loss, is the plasmon at 19.57 eV.", "The mean ε₂ of the transitions between bands is already over 1 at 0.3 eV, the lowest energy that is looked at, so no onset is given. A clear window, in which it stays under 1 just above the plasmon, is looked for only where the plasmon lies under 5 eV.", "At 633 nm, depending on the polarisation, it reflects 57% along a, 51% along b and 53% along c, a contrast of 6 points.", "The absorption of a small sphere of it in water has no strong, clear peak between 0.5 and 5 eV, but rises to 36 μm² per μm³ by 5 eV. The sphere's plasmon needs ε₁ near −3.5 and a small ε₂.", "From 5.36 eV to 5.55 eV, ε₁ is negative for one polarisation and positive for another, and that is the widest of several such stretches. But to count as hyperbolic it has to be larger in size than ε₂ in both, and no such range is 0.05 eV wide. Within that stretch it comes nearest at 5.42 eV, where ε is −0.50 + 13i along a, −0.09 + 14i along b and 0.53 + 14i along c."]}, "run_times": {"this_property": ["r²SCAN single point with independent-particle optics (16 atoms, 224 k-points, 112-point k-mesh for the optics, 230 bands, k·p interpolation between the k-points): 5.0 min on 4 vCPUs (Intel Xeon)."]}}